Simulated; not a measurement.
{"material": "amorphous SiO₂/largely crystalline HfO₂ with an oxide layer of 50% Ac and 50% Sn", "family": "dipole layers between amorphous silica and largely crystalline hafnia", "design": {"dopant": "Ac", "codopant": "Sn", "share": 50}, "added_cations_1e14_per_cm2": {"Ac": 3.63, "Sn": 3.63}, "method": "Learned potentials made this structure. NEP89 quenched the two films, and PET-MAD relaxed them, and then, with every mass set to 25 u, melted the middle of the stack at 5000 K, held it at 3200 K for 4.5 ps, cooled it to 1400 K in 9 ps and then to 100 K, and relaxed it. r²SCAN at 500 eV (PAW, Γ point, dipole correction) then relaxed it for up to 12 steps, towards 0.12 eV/Å. Atoms tagged 0 stayed where the potentials put them, and those tagged 2 moved as one body. The undoped stacks' and crystalline oxides' values were calculated beforehand in the DFT code, with the same PAW files. A threshold shift is the vacuum step of a blank, which is the same stack with a layer of HfO₂, less this stack's.", "check_against_measurements": "This method missed its check: for six elements, differences between mean shifts were 0.32 V off, where 0.25 was allowed and predicting no change gives 0.44. That supports a large change's direction, and not its size. The other quantities are unchecked. No measured shift was compared for Ac. No measured shift was compared for Sn.", "limits": "There is no silicon channel, gate metal or fixed charge, and the layer was put at the interface by hand. The potentials have no explicit long-range electrostatics. PET-MAD's energies favour large dipoles more than r²SCAN's do, so it probably exaggerates differences between layers. The slab's free faces can set its gap. The melt's height is fixed by an assumed volume for each oxide, which the added thickness mostly repeats.", "note": "This is one small glass. Its step scatters from glass to glass by 0.6 to 1.2 V, depending on the layer, so only the mean of many is a prediction. A state's shares are as the DFT code divides it among the atoms, and another division would give other shares.", "zero_of_the_shifts": "The blank only adds HfO₂ to HfO₂, which should shift nothing, yet its vacuum step lies 0.26 ± 0.05 V from that of the stack with no layer, for an unknown cause. So the zero of these shifts is unsure by about that much, and those from the blank were mostly more negative than the measured ones.", "threshold_shift_of_all_cells_V": {"mean": -0.503, "standard_error": 0.077, "cells": 111, "mean_from_the_stack_with_no_layer": -0.244}, "r2SCAN": {"vacuum_step_hafnia_less_silica_eV": -2.057, "slab_gap_eV": 2.747, "highest_filled_state_shares": {"Si": 0.0, "O": 0.94, "Hf": 0.02, "Sn": 0.01, "Ac": 0.03}, "lowest_empty_state_shares": {"Si": 0.02, "O": 0.6, "Hf": 0.07, "Sn": 0.3, "Ac": 0.01}, "threshold_shift_V": 0.262, "largest_force_left_eV_per_angstrom": 0.094, "dopants": {"Ac": {"effective_coordination_number": 5.25, "oxygen_bond_angstrom": 2.524, "share_of_its_oxygens_on_Si": 0.6, "share_of_its_oxygens_on_Hf": 0.27}, "Sn": {"effective_coordination_number": 5.08, "oxygen_bond_angstrom": 2.058, "share_of_its_oxygens_on_Si": 0.3, "share_of_its_oxygens_on_Hf": 0.7}}, "Si_O_Si_bridges": 41, "oxygens_on_one_Si": 14, "O_O_bonds": 0}, "structure_from_the_learned_potentials": {"cell_angstrom": [10.5, 10.5, 30.0], "elements": "Si O O Si O O Si O O O O O O O O O O O Si Si O Si O O O O Si Si O O Si O O Si Si O Si O Si Si O O O O Si Si O O O O O O O Si Si O O O Si Si Si O O Si O O O Si O O O Si O O O O Hf O O O O Hf O O O O Hf O O O O O O Hf O Hf O O Hf O O O O Hf Hf Hf Hf Hf O Hf Hf Hf Hf O Hf Hf Hf O Hf O O O O Hf O Hf O O O O O O O O O O Hf O O Hf O Hf O O O Sn O O O O O O O O Ac Sn O Sn Ac O Ac Ac Sn O O O", "tags": "0010011010001101100100001001101110110010011110000110110111001001011101011112112111121122221212222122122211212111212211221112211122121222112221121111111111111111111111", "positions_angstrom": [[9.808, 4.388, 6.289], [6.827, 3.411, 8.083], [9.609, 6.652, 12.394], [0.954, 9.727, 6.737], [6.502, 7.398, 5.741], [4.96, 6.817, 10.145], [3.039, 4.524, 9.478], [2.878, 5.903, 8.645], [8.54, 7.465, 10.087], [0.759, 0.532, 5.751], [5.803, 4.938, 6.293], [9.678, 7.114, 7.745], [10.493, 3.772, 12.791], [7.702, 0.919, 15.001], [9.866, 4.404, 7.904], [3.028, 8.336, 9.516], [1.961, 1.312, 16.046], [4.779, 7.23, 7.578], [6.358, 0.833, 6.725], [8.598, 0.232, 11.455], [8.28, 4.0, 5.895], [10.03, 7.358, 6.182], [0.396, 3.266, 5.797], [7.738, 0.859, 7.624], [6.187, 4.613, 10.481], [0.888, 8.255, 6.056], [6.811, 3.658, 6.487], [9.93, 7.074, 10.857], [6.44, 9.1, 14.559], [4.859, 0.7, 7.441], [0.043, 4.274, 9.364], [2.637, 7.425, 12.074], [4.853, 0.796, 15.083], [3.263, 0.778, 7.875], [5.838, 3.45, 9.352], [3.544, 4.838, 11.048], [3.914, 7.117, 8.921], [10.159, 9.804, 7.759], [6.289, 0.046, 15.23], [6.037, 6.415, 6.936], [4.265, 3.652, 8.902], [10.119, 0.23, 16.992], [6.017, 2.055, 10.092], [1.614, 3.827, 9.342], [5.042, 5.596, 11.202], [0.844, 1.93, 6.602], [7.196, 6.24, 8.095], [6.655, 10.052, 5.744], [10.175, 5.834, 5.615], [1.641, 1.991, 11.529], [10.455, 5.678, 10.165], [2.39, 1.992, 7.165], [9.005, 9.373, 12.173], [2.867, 0.966, 11.077], [7.415, 8.677, 6.138], [9.51, 1.413, 12.172], [9.904, 3.142, 10.337], [3.137, 1.01, 9.474], [9.21, 0.554, 8.27], [8.287, 7.394, 8.513], [0.09, 2.547, 11.735], [6.299, 2.237, 5.88], [8.869, 8.301, 5.494], [2.189, 8.456, 10.935], [10.222, 1.77, 7.801], [2.342, 9.986, 11.447], [6.99, 0.439, 11.762], [5.901, 1.657, 11.676], [7.6, 8.695, 7.78], [8.961, 0.342, 9.855], [2.43, 9.941, 7.405], [0.699, 1.525, 17.009], [8.061, 0.174, 18.718], [10.0, 2.664, 16.831], [6.244, 5.722, 20.863], [6.231, 8.882, 24.495], [8.102, 6.516, 20.438], [9.06, 8.155, 17.172], [2.733, 8.885, 24.497], [9.853, 5.473, 17.077], [0.861, 4.661, 19.167], [7.938, 1.395, 20.384], [4.287, 2.526, 17.846], [4.478, 6.48, 22.493], [2.165, 4.431, 16.96], [0.602, 8.158, 10.632], [4.476, 2.482, 24.069], [9.729, 6.444, 24.454], [0.98, 9.204, 22.684], [2.73, 3.63, 24.506], [4.744, 8.027, 19.31], [6.227, 1.189, 24.44], [3.299, 9.323, 17.027], [2.73, 10.319, 22.963], [0.972, 1.234, 22.484], [6.232, 10.32, 22.967], [4.476, 1.229, 22.483], [6.342, 4.986, 16.604], [9.731, 10.324, 22.97], [9.731, 8.887, 24.502], [9.666, 5.284, 20.88], [4.481, 9.202, 22.678], [7.98, 1.233, 22.488], [4.481, 7.736, 24.073], [1.024, 6.38, 20.307], [4.516, 1.362, 20.372], [0.977, 2.482, 24.074], [2.834, 9.002, 19.039], [6.224, 3.631, 24.496], [6.196, 9.185, 18.52], [9.568, 9.172, 18.82], [9.578, 3.992, 18.513], [7.982, 7.736, 24.074], [7.774, 6.38, 14.843], [6.228, 5.07, 22.973], [2.728, 5.071, 22.979], [2.689, 3.826, 18.78], [4.457, 0.073, 18.811], [0.98, 7.738, 24.079], [9.728, 1.191, 24.444], [2.802, 2.455, 20.367], [2.766, 10.46, 20.793], [1.37, 1.977, 18.438], [9.73, 5.074, 22.98], [7.983, 6.482, 22.492], [1.023, 1.105, 20.315], [9.662, 0.069, 20.81], [7.628, 8.292, 19.595], [7.98, 3.956, 22.687], [7.984, 9.205, 22.681], [2.741, 5.154, 20.797], [2.73, 6.443, 24.45], [6.409, 0.009, 16.9], [2.726, 1.189, 24.435], [0.979, 3.957, 22.692], [6.233, 6.44, 24.444], [7.984, 6.382, 16.876], [9.628, 2.474, 19.941], [4.475, 3.953, 22.682], [7.978, 2.484, 24.074], [9.727, 3.633, 24.506], [4.354, 6.39, 20.408], [6.151, 2.628, 19.987], [0.976, 6.485, 22.496], [5.563, 5.873, 12.693], [3.781, 0.763, 16.776], [2.615, 7.663, 20.58], [4.293, 1.265, 11.839], [1.674, 7.223, 18.294], [6.388, 7.712, 17.161], [0.352, 6.91, 14.947], [7.717, 2.804, 17.925], [4.444, 4.963, 18.903], [6.254, 0.127, 20.82], [1.589, 5.717, 13.246], [5.968, 3.824, 18.202], [0.98, 9.928, 19.075], [1.319, 6.2, 16.585], [7.859, 4.613, 12.928], [9.962, 7.658, 20.069], [5.133, 6.998, 15.129], [9.058, 8.431, 14.258], [8.31, 1.222, 16.884], [6.408, 2.837, 12.645], [7.922, 5.282, 18.77], [2.912, 6.351, 15.205]]}, "structure_after_r2SCAN": {"cell_angstrom": [10.5, 10.5, 30.0], "elements": "Si O O Si O O Si O O O O O O O O O O O Si Si O Si O O O O Si Si O O Si O O Si Si O Si O Si Si O O O O Si Si O O O O O O O Si Si O O O Si Si Si O O Si O O O Si O O O Si O O O O Hf O O O O Hf O O O O Hf O O O O O O Hf O Hf O O Hf O O O O Hf Hf Hf Hf Hf O Hf Hf Hf Hf O Hf Hf Hf O Hf O O O O Hf O Hf O O O O O O O O O O Hf O O Hf O Hf O O O Sn O O O O O O O O Ac Sn O Sn Ac O Ac Ac Sn O O O", "tags": "0010011010001101100100001001101110110010011110000110110111001001011101011112112111121122221212222122122211212111212211221112211122121222112221121111111111111111111111", "positions_angstrom": [[9.808, 4.388, 6.289], [6.827, 3.411, 8.083], [9.736, 6.564, 12.315], [0.954, 9.727, 6.737], [6.502, 7.398, 5.741], [4.962, 6.756, 10.124], [3.026, 4.505, 9.437], [2.878, 5.903, 8.645], [8.55, 7.403, 10.082], [0.759, 0.532, 5.751], [5.803, 4.938, 6.293], [9.678, 7.114, 7.745], [10.438, 3.602, 12.778], [7.772, 0.288, 14.768], [9.866, 4.404, 7.904], [3.069, 8.36, 9.491], [2.029, 0.556, 15.706], [4.779, 7.23, 7.578], [6.358, 0.833, 6.725], [8.56, 0.098, 11.432], [8.28, 4.0, 5.895], [10.03, 7.358, 6.182], [0.396, 3.266, 5.797], [7.738, 0.859, 7.624], [6.188, 4.533, 10.457], [0.888, 8.255, 6.056], [6.811, 3.658, 6.487], [9.975, 7.057, 10.798], [6.513, 8.51, 14.304], [4.859, 0.7, 7.441], [0.059, 4.241, 9.343], [2.612, 7.367, 11.987], [4.916, 0.182, 14.832], [3.263, 0.778, 7.875], [5.823, 3.38, 9.336], [3.527, 4.783, 11.01], [3.914, 7.117, 8.921], [10.159, 9.804, 7.759], [6.347, -0.564, 14.978], [6.037, 6.415, 6.936], [4.265, 3.652, 8.902], [10.182, -0.512, 16.569], [5.986, 1.977, 10.06], [1.62, 3.775, 9.294], [5.04, 5.521, 11.152], [0.844, 1.93, 6.602], [7.196, 6.24, 8.095], [6.655, 10.052, 5.744], [10.175, 5.834, 5.615], [1.59, 1.919, 11.477], [10.545, 5.65, 10.13], [2.39, 1.992, 7.165], [9.049, 9.264, 12.129], [2.832, 0.901, 11.056], [7.415, 8.677, 6.138], [9.405, 1.353, 12.109], [9.882, 3.122, 10.309], [3.124, 0.991, 9.464], [9.21, 0.554, 8.27], [8.287, 7.394, 8.513], [0.036, 2.425, 11.684], [6.299, 2.237, 5.88], [8.869, 8.301, 5.494], [2.177, 8.424, 10.881], [10.222, 1.77, 7.801], [2.286, 9.94, 11.43], [6.938, 0.276, 11.683], [5.865, 1.514, 11.634], [7.6, 8.695, 7.78], [8.943, 0.282, 9.836], [2.43, 9.941, 7.405], [0.759, 0.781, 16.66], [8.158, -0.572, 18.413], [10.054, 1.927, 16.584], [6.278, 4.916, 20.544], [6.273, 8.058, 24.15], [8.132, 5.746, 20.113], [9.101, 7.436, 16.958], [2.775, 8.06, 24.152], [9.889, 4.719, 16.833], [0.921, 3.839, 18.914], [7.982, 0.648, 20.051], [4.358, 1.771, 17.563], [4.519, 5.655, 22.148], [2.152, 3.662, 16.691], [0.611, 8.149, 10.484], [4.518, 1.657, 23.724], [9.771, 5.619, 24.109], [1.021, 8.379, 22.339], [2.771, 2.806, 24.161], [4.797, 7.305, 19.051], [6.269, 0.364, 24.095], [3.415, 8.533, 16.673], [2.772, 9.494, 22.618], [1.014, 0.409, 22.139], [6.273, 9.495, 22.622], [4.517, 0.404, 22.138], [6.43, 4.263, 16.326], [9.773, 9.499, 22.625], [9.773, 8.062, 24.156], [9.682, 4.459, 20.527], [4.522, 8.377, 22.333], [8.022, 0.408, 22.142], [4.523, 6.911, 23.728], [1.088, 5.586, 19.977], [4.547, 0.601, 20.037], [1.019, 1.657, 23.729], [2.882, 8.2, 18.717], [6.266, 2.806, 24.152], [6.259, 8.493, 18.292], [9.62, 8.384, 18.594], [9.612, 3.277, 18.264], [8.024, 6.911, 23.729], [7.831, 5.885, 14.637], [6.27, 4.246, 22.628], [2.77, 4.246, 22.634], [2.742, 3.048, 18.446], [4.447, -0.672, 18.476], [1.022, 6.913, 23.734], [9.769, 0.366, 24.099], [2.832, 1.66, 20.061], [2.817, 9.654, 20.466], [1.46, 1.163, 18.099], [9.771, 4.249, 22.635], [8.025, 5.657, 22.147], [1.071, 0.321, 19.971], [9.71, -0.744, 20.497], [7.686, 7.566, 19.378], [8.022, 3.131, 22.342], [8.025, 8.38, 22.336], [2.811, 4.365, 20.471], [2.772, 5.618, 24.105], [6.468, -0.658, 16.654], [2.767, 0.364, 24.09], [1.021, 3.132, 22.347], [6.275, 5.615, 24.099], [8.02, 5.683, 16.577], [9.712, 1.653, 19.634], [4.517, 3.128, 22.336], [8.02, 1.66, 23.729], [9.769, 2.808, 24.161], [4.409, 5.621, 20.071], [6.191, 1.858, 19.706], [1.017, 5.66, 22.151], [5.544, 5.737, 12.636], [3.818, 0.014, 16.478], [2.666, 6.88, 20.284], [4.251, 1.182, 11.811], [1.75, 6.425, 18.026], [6.47, 7.024, 16.979], [0.379, 6.426, 14.843], [7.778, 2.042, 17.712], [4.49, 4.214, 18.565], [6.292, -0.682, 20.445], [1.612, 5.453, 12.938], [6.031, 3.098, 17.881], [1.033, 9.15, 18.738], [1.34, 5.45, 16.285], [7.918, 4.369, 12.689], [10.009, 6.836, 19.787], [5.081, 6.537, 14.966], [9.172, 8.102, 14.201], [8.398, 0.508, 16.629], [6.359, 2.652, 12.638], [7.927, 4.51, 18.489], [2.911, 5.635, 14.991]]}, "run_times": ["melt and quench of 2 cells with the learned potential PET-MAD, 64 runs (166 atoms): 2,729 to 7,114 s each on 4 vCPUs (AMD EPYC, Intel Xeon).", "r²SCAN relaxation, 127 runs (166 atoms): 375 to 3,554 s each on 16 vCPUs (AMD EPYC, Intel Xeon).", "HSE06 single point, 3 runs (166 atoms): 745 to 1,917 s each on 16 vCPUs (AMD EPYC, Intel Xeon)."]}